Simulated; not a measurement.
{"formula": "MgZn2S3", "space_group": "Imm2", "property": "Seebeck coefficient against doping and temperature", "of": {"carriers": "electrons"}, "method": {"name": "Boltzmann equation at a constant relaxation time, on r²SCAN's bands with spin–orbit coupling", "program": "The DFT code and BoltzTraP2 26.3.1"}, "notes": ["BoltzTraP2 interpolated the bands from 252 k-points that symmetry leaves distinct, and misses further points near the edges by about 1 meV.", "Each mass is that of one parabolic band with as many electrons and the same conductivity or Seebeck coefficient.", "The values without an axis are for grains of all orientations side by side.", "While one sign of carrier conducts, the coefficient depends on how the relaxation time changes with energy, and not on its length. The second set of values has scattering in proportion to the density of states, which in doped crystals missed measurements by more, nearly always falling short, and sometimes had the wrong sign.", "The highest power factor is sought among the dopings of 10¹⁷ to 10²¹ per cm³ that give the coefficient the carriers' own sign, and leave the Fermi level within 0.5 eV of the gap.", "Doping only moves the Fermi level in the static crystal's bands, which is crude at 10²¹ per cm³. Phonon drag and polarons are left out, and whether the crystal can be so doped or so heated isn't calculated.", "The remaining notes are on the crystal's structure and ground state.", "The gap in r²SCAN is typically 20 to 30% too narrow, by our tests."], "caution": "Some of these results are doubtful; see the notes after them.", "structure": {"cell": {"a": 3.869, "b": 11.63, "c": 5.489}, "sites": [["Mg", "2a", 0, 0, 0], ["Zn", "4d", 0, 0.3315, 0.001], ["S", "2b", 0, 0.5, 0.2335], ["S", "4d", 0, 0.1716, 0.2585]], "relaxed_in": "r²SCAN", "starting_structure": "a calculated one from the Alexandria database"}, "values": {"net_doping_per_cm3": [1e+18, 1e+19, 1e+20, 1e+21], "seebeck_coefficient_microvolt_per_K": {"300 K": [-304, -129, -34, null], "600 K": [-394, -205, -67, null], "900 K": [-450, -256, -99, null]}, "seebeck_coefficient_with_scattering_by_density_of_states_microvolt_per_K": {"300 K": [-254, -91, -16, null], "600 K": [-342, -157, -33, null], "900 K": [-394, -202, -52, null]}, "seebeck_coefficient_by_axis_microvolt_per_K": {"a": {"300 K": [-304, -129, -34, null], "600 K": [-395, -206, -68, null], "900 K": [-450, -257, -100, null]}, "b": {"300 K": [-304, -128, -34, null], "600 K": [-394, -205, -66, null], "900 K": [-448, -255, -97, null]}, "c": {"300 K": [-304, -129, -34, null], "600 K": [-395, -205, -67, null], "900 K": [-450, -256, -99, null]}}, "conductivity_over_relaxation_time_1e18_per_ohm_m_s": {"300 K": [0.12, 1.2, 9.9, null], "600 K": [0.11, 1.1, 9.7, null], "900 K": [0.11, 1.1, 9.4, null]}, "conductivity_over_relaxation_time_by_axis_1e18_per_ohm_m_s": {"a": {"300 K": [0.13, 1.3, 11, null], "600 K": [0.12, 1.2, 11, null], "900 K": [0.12, 1.2, 10, null]}, "b": {"300 K": [0.11, 1.1, 9.2, null], "600 K": [0.11, 1.0, 9.0, null], "900 K": [0.1, 0.99, 8.7, null]}, "c": {"300 K": [0.12, 1.1, 9.7, null], "600 K": [0.11, 1.1, 9.6, null], "900 K": [0.11, 1.1, 9.3, null]}}, "fermi_level_above_the_conduction_band_bottom_eV": {"300 K": [-0.02, 0.06, 0.31, null], "600 K": [-0.11, 0.03, 0.3, null], "900 K": [-0.21, -0.02, 0.28, null]}, "conductivity_mass_in_electron_masses": {"300 K": [0.23, 0.24, 0.29, null], "600 K": [0.25, 0.25, 0.29, null], "900 K": [0.26, 0.26, 0.3, null]}, "seebeck_mass_in_electron_masses": {"300 K": [0.23, 0.23, 0.24, null], "600 K": [0.23, 0.23, 0.25, null], "900 K": [0.24, 0.24, 0.26, null]}, "highest_power_factor_over_relaxation_time_1e10_W_per_m_K2_s": {"300 K": 1.9, "600 K": 5.3, "900 K": 9.6}, "doping_at_that_power_factor_per_cm3": {"300 K": 1e+19, "600 K": 3e+19, "900 K": 5e+19}, "seebeck_coefficient_at_that_power_factor_microvolt_per_K": {"300 K": -131, "600 K": -134, "900 K": -133}, "gap_of_these_bands_eV": 3.08}, "ground_state": {"method": "r²SCAN", "program": "dft", "energy_above_hull_meV_per_atom": 21, "magnetic_order": "none"}, "notes_on_the_results": {"notes": ["The bands have a gap of 3.08 eV, against a gap of 3.10 eV without spin–orbit coupling.", "Within 0.3 eV of their bottom, the conduction bands have minima at Γ (one valley).", "A null Seebeck coefficient at one doping is where the Fermi level would lie over 0.5 eV beyond the gap, which wasn't calculated."], "on_the_method": {"known_error": "In our only tests with gaps over 1 eV in r²SCAN, on three oxides and TiCoSb, whose gaps reach 2.2 eV, it fell short of all 14 measured coefficients, typically by a third."}}, "run_times": {"this_property": ["r²SCAN+SOC single point with band energies, 3 runs (6 atoms, 72 k-points): from 12 s (bands at 76 k-points) to 14 s (bands at 139 k-points) on 16 vCPUs (AMD EPYC), summing to 40 s.", "BoltzTraP2, band interpolation and Boltzmann transport (6 atoms, 14 bands, 252 irreducible k-points): 8 s on 4 vCPUs (AMD EPYC).", "BoltzTraP2, band interpolation and search for valleys (6 atoms, 14 bands, 252 irreducible k-points): 4 s on 4 vCPUs (AMD EPYC).", "Together these used 11 vCPU-minutes."]}}